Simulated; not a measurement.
{"formula": "YTe3", "space_group": "Cmcm", "property": "plasma frequency and Fermi velocity", "method": {"name": "r²SCAN+rVV10", "program": "The DFT code and BoltzTraP2 26.3.1", "known_error": "In our tests on 28 metals, its plasma frequencies missed the measured ones by 13% in the median and were mostly too high, most of all in the magnets Fe and FeSn, at 1.7 and 2.6 times the measured."}, "notes": ["BoltzTraP2 interpolated the bands from 1076 irreducible k-points. The sums over the Fermi surface are at 300 K, without spin–orbit coupling. The plasma frequency is Drude's, unscreened. All electrons are taken to have one mean free path λ, which isn't calculated. Correlations that make electrons heavier are left out."], "structure": {"cell": {"a": 4.272, "b": 25.743, "c": 4.363}, "sites": [["Y", "4c", 0, 0.1702, 0.25], ["Te", "4c", 0, 0.2942, 0.25], ["Te", "4c", 0, 0.5726, 0.25], ["Te", "4c", 0, 0.9272, 0.25]], "relaxed_in": "r²SCAN+rVV10", "starting_structure": "a calculated one from the Materials Project"}, "values": {"plasma_frequency_eV": 6.02, "rms_fermi_velocity_1e5_m_per_s": 14.8, "resistivity_times_mean_free_path_1e-16_ohm_m2": 20.6, "lowest_plasma_frequency_eV": 0.57, "highest_plasma_frequency_eV": 7.5, "resistivity_times_mean_free_path_along_best_axis_1e-16_ohm_m2": 13.4, "resistivity_times_mean_free_path_along_worst_axis_1e-16_ohm_m2": null}, "ground_state": {"method": "r²SCAN+rVV10", "program": "dft", "energy_above_hull_meV_per_atom": 0, "magnetic_order": "none"}, "notes_on_the_results": {"notes": ["The plasma frequency is 7.50 eV along c, 7.23 along a and 0.57 along b, with a root mean square of 6.02.", "The resistivity times λ is 13.4 × 10⁻¹⁶ Ω m² along c, 14.2 along a and 1800 along b, with a harmonic mean of 20.6. A product of over 999 isn't given as a value, since it is only rough, and the k-mesh's noise can make it far too low."]}, "run_times": {"this_property": ["r²SCAN+rVV10 single point with band energies, 7 runs (8 atoms, 243 k-points): from 7 s (bands at 85 k-points) to 41 s (bands at 1,076 k-points) on 16 vCPUs, summing to 2.4 min.", "BoltzTraP2, band interpolation and Boltzmann transport, 4 runs (8 atoms, 7 bands): from 10 s (162 irreducible k-points) to 14 s (1,076 irreducible k-points) on 4 vCPUs (AMD EPYC), summing to 45 s.", "Together these used 41 vCPU-minutes."]}}